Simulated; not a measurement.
{"formula": "Y4GaCBi", "space_group": "Cmcm", "property": "surface energy and work function", "of": {"face": "(0 0 1)", "termination": "half a plane of Y, with Y2GaCBi at 1.69 Å beneath it as cut"}, "method": {"name": "r²SCAN on a slab", "program": "dft", "known_error": "In our r²SCAN tests, work functions were 0.2 eV too low on average and up to 0.7 (37 faces of 16 crystals), and five elements' mean surface energies within 21% of measurement; compounds' are untested."}, "notes": ["The surface stress is rough: in our test on one face of a metal, it went from 0.8 to 1.9 N/m with the mesh and the thickness.", "The cut leaves half of one plane on each side, and a face that ends in a whole plane can have very different values.", "The cut breaks 15.1 Y–Y (3.37 to 3.56 Å), 7.5 Y–Bi (3.29 to 3.38 Å), 7.5 Y–Ga (3.18 to 3.42 Å) and 3.8 Y–C (2.39 Å) bonds per nm², for the two new faces together.", "The slab is bare and stoichiometric. A learned potential (PET-OMat) chose its cut and starting positions, from which r²SCAN relaxed it. A reconstruction may have been missed, and no other thickness was tried.", "The values leave out spin–orbit coupling."], "structure": {"cell": {"a": 6.749, "b": 15.71, "c": 6.756}, "sites": [["Y", "4c", 0, 0.082, 0.25], ["Y", "4c", 0, 0.406, 0.25], ["Y", "8d", 0.25, 0.25, 0], ["Ga", "4c", 0, 0.8841, 0.25], ["C", "4c", 0, 0.2502, 0.25], ["Bi", "4c", 0, 0.606, 0.25]], "relaxed_in": "r²SCAN", "starting_structure": "a calculated one from the Alexandria database", "slab": {"atoms": 28, "thickness_A": 13.5, "surface_cell": {"a": 6.75, "b": 8.55, "gamma": 113.2}}}, "values": {"surface_energy_J_per_m2": 1.08, "work_function_eV": 2.15, "tensile_surface_stress_averaged_over_directions_N_per_m": 0.3, "outer_atoms_move_out_from_slab_middle_A": {"Y": -0.33}}, "ground_state": {"method": "r²SCAN", "program": "dft", "energy_above_hull_meV_per_atom": 27, "magnetic_order": "none"}, "notes_on_the_results": {"notes": ["The slab has a gap of 0.14 eV, at whose middle the Fermi level is taken.", "Another cut of this face gives 1.31 J/m², as the mean of its two sides."]}, "run_times": {"this_property": ["The learned potential PET-OMat, first guess at the structure, which DFT may not use (14 atoms): 10 s on 4 vCPUs (AMD EPYC).", "The learned potential PET-OMat, screening and relaxations of candidate slabs, 4 runs: from 55 s (at most 112 atoms, 1 face) to 5.1 min (at most 112 atoms, 13 faces) on 16 vCPUs (AMD EPYC), summing to 9.0 min.", "r²SCAN relaxation in a fixed cell, 4 runs (28 atoms, cell with vacuum): from 21 s (36 k-points, 5 steps) to 1.7 min (36 k-points, 6 steps) on 16 vCPUs, summing to 3.9 min.", "r²SCAN single point, 7 runs: from 15 s (14 atoms, 810 k-points) to 94 s (28 atoms, 56 k-points, cell with vacuum) on 16 vCPUs, summing to 5.2 min.", "r²SCAN single point with band energies (28 atoms, 81 k-points, bands at 13 k-points, cell with vacuum): 98 s on 16 vCPUs (Intel Xeon).", "Together these used 5.3 vCPU-hours.", "These runs were for 4 cuts of its faces together."]}}